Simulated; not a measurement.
{"formula": "Sr2SnS3", "space_group": "Immm", "property": "effective masses", "method": {"name": "r²SCAN+rVV10 without spin–orbit coupling or phonons, as the bare bands' conductivity masses, averaged over each edge's carriers at 300 K", "program": "The DFT code and BoltzTraP2 26.3.1", "known_error": "In our tests against HSE06 with spin–orbit coupling, r²SCAN's mean masses were 8% off for the electrons of 12 semiconductors and 13% off for the holes of nine, which were mostly too light."}, "notes": ["A carrier's mass is the harmonic mean over directions.", "The distance to the next band is the least at one k-point, among the states within 0.1 eV of the edge.", "Spin–orbit coupling on its heavy atoms can change the masses markedly.", "Coordinates of k are in the reciprocal axes of the conventional cell.", "The remaining notes are on the crystal's structure and ground state.", "The gap in r²SCAN+rVV10 is typically 20 to 30% too narrow, by our tests."], "caution": "The crystal's structure or ground state is in some doubt; see the notes after the results.", "values": {"electron_mass_mₑ": 0.22, "electron_masses_by_direction_mₑ": {"along b": 0.079, "along a": 1.8, "along c": 6.6}, "electron_density_of_states_mass_mₑ": 1.1, "effective_density_of_conduction_states_at_300_K_per_cm3": 3.1e+19, "conduction_bottom_at": "zone-boundary point k = (0.5, 0.5, 0)", "distance_to_the_next_conduction_band_eV": 1.08, "hole_mass_mₑ": 0.41, "hole_masses_by_direction_mₑ": {"along b": 0.14, "along c": 4.3, "along a": 5.5}, "hole_density_of_states_mass_mₑ": 2.7, "effective_density_of_valence_states_at_300_K_per_cm3": 1.1e+20, "valence_top_at": "zone-boundary point k = (0, 0.5, 0.5)", "distance_to_the_next_valence_band_eV": 1.58}, "structure": {"cell": {"a": 4.213, "b": 5.943, "c": 12.659}, "sites": [["Sr", "4i", 0, 0, 0.3344], ["Sn", "2a", 0, 0, 0], ["S", "2d", 0.5, 0, 0.5], ["S", "4j", 0.5, 0, 0.1649]], "relaxed_in": "r²SCAN+rVV10", "starting_structure": "a calculated one from the Alexandria database"}, "ground_state": {"method": "r²SCAN+rVV10", "program": "dft", "energy_above_hull_meV_per_atom": 53, "magnetic_order": "none"}, "notes_on_the_results": {"notes": ["The remaining notes are on the crystal's structure and ground state.", "Another structure of this formula, one from Alexandria in space group C2/c, lies 10 meV per atom below the crystal."]}, "run_times": {"this_property": ["r²SCAN+rVV10 single point with band energies (6 atoms, 64 k-points, bands at 65 k-points): 8 s on 4 vCPUs (AMD EPYC).", "r²SCAN+rVV10 single point with band energies, 5 runs (6 atoms, 64 k-points): from 5 s (bands at 265 k-points) to 8 s (bands at 320 k-points) on 16 vCPUs (AMD EPYC), summing to 35 s.", "BoltzTraP2, band interpolation and Boltzmann transport (6 atoms, 3 bands, 741 irreducible k-points): 41 s on 4 vCPUs (AMD EPYC).", "Together these used 13 vCPU-minutes."]}}